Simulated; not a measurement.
{"formula": "Mg8Cu2Ag", "space_group": "C2/m", "property": "relaxed structure and formation energy", "method": {"name": "r²SCAN", "program": "dft", "known_error": "On alloys and other crystals with few anions or none in our tests, it missed measured formation enthalpies by 0.05 eV per atom and volumes by 1.5% on average. Its competing phases and elements may have used any of our builds. Put on one zero, their energies agreed within 0.13 meV per atom in nine of ten, but about one magnetic run in fifty ended in another state."}, "notes": ["A learned potential took the relaxation's first steps, and DFT finished it. No distortion of lower symmetry was looked for, except any that an order of spins or orbitals brings, so the crystal may be unstable against one.", "The hull is built from a list of measured and predicted phases of these elements, in the same method. Most of those were relaxed by a learned potential and then loosely by DFT, which in a few left the potential's cell as it was.", "In our tests the cohesive energies of 22 transition metals missed by 0.4 eV per atom on average, and a compound carries its elements' errors in proportion.", "The states at the Fermi level are averaged over about 0.1 eV.", "A label such as Mg1 counts that element's sites, in the structure's order.", "The formation energy is relative to hcp Mg, fcc Cu and fcc Ag.", "Our list of phases has no other structure of this formula, so none was compared."], "values": {"formation_energy_eV_per_atom": -0.038, "energy_above_hull_meV_per_atom": 64, "cohesive_energy_eV_per_atom": 2.25, "band_gap_eV": 0.0, "states_at_fermi_level_per_eV_per_atom": 0.29, "unenhanced_sommerfeld_coefficient_mJ_per_K2_per_mol_of_atoms": 0.68, "density_g_per_cm3": 3.45, "volume_Å3_per_atom": 18.77, "magnetic_order": "none", "dimensions_of_bonding": 3, "is_polar": false, "nearest_neighbours_Å": {"Cu–Cu": 2.44, "Mg–Cu": 2.67, "Mg–Ag": 2.93}, "neighbours": {"Mg1": "5 Cu (2 at 2.68, 1 at 2.75 and 2 at 3.18 Å) and 8 Mg at 2.90 to 3.11 Å", "Mg2": "3 Cu (2 at 2.77 and 1 at 3.00 Å), 9 Mg at 3.00 to 3.13 Å and 1 Ag at 3.06 Å", "Mg3": "3 Ag (1 at 2.93 and 2 at 3.20 Å) and 9 Mg at 2.94 to 3.20 Å [cuboctahedron]", "Mg4": "1 Cu at 2.67 Å, 9 Mg at 2.97 to 3.20 Å and 2 Ag at 2.98 Å", "Cu": "1 Cu at 2.44 Å and 9 Mg at 2.67 to 3.18 Å", "Ag": "12 Mg at 2.93 to 3.20 Å [cuboctahedron]"}, "lowest_mixture_of_other_formulas": [{"formula": "Mg2Cu", "space_group": "Fddd", "share_of_atoms": 0.545, "formation_energy_eV_per_atom": -0.095, "structure_is_from": "the Materials Project"}, {"formula": "Mg26Ag7", "space_group": "Fm-3", "share_of_atoms": 0.429, "formation_energy_eV_per_atom": -0.117, "structure_is_from": "the Materials Project"}, {"formula": "Mg", "share_of_atoms": 0.026}], "energy_above_that_mixture_meV_per_atom": 64}, "structure": {"cell": {"a": 9.785, "b": 4.495, "c": 9.489, "beta": 98.32}, "sites": [["Mg", "4i", 0.1235, 0, 0.605], ["Mg", "4i", 0.1674, 0, 0.2985], ["Mg", "4i", 0.2722, 0, 0.906], ["Mg", "4i", 0.4534, 0, 0.194], ["Cu", "4i", 0.3917, 0, 0.5498], ["Ag", "2a", 0, 0, 0]], "relaxed_in": "r²SCAN", "before_relaxation": {"source": "a calculated one from the Alexandria database", "space_group": "P-1", "cell": {"a": 4.429, "b": 5.343, "c": 9.923, "alpha": 98.5, "beta": 90.47, "gamma": 113.77}, "sites": [["Mg", "2i", 0.1269, 0.2493, 0.6035], ["Mg", "2i", 0.165, 0.3296, 0.2996], ["Mg", "2i", 0.2745, 0.5493, 0.9044], ["Mg", "2i", 0.4473, 0.8975, 0.1904], ["Cu", "2i", 0.395, 0.794, 0.5575], ["Ag", "1a", 0, 0, 0]]}}, "notes_on_the_results": {"notes": ["The crystal's relaxation began in space group P-1 with 11 atoms in the primitive cell, and ended within 0.03 Å of the higher symmetry of space group C2/m.", "No moments survive from a start with parallel spins."]}, "run_times": {"relaxation_and_ground_state": ["The learned potential PET-MAD, first guess at the structure, which DFT may not use (11 atoms): 11 s on 4 vCPUs (AMD EPYC).", "r²SCAN single point (11 atoms, 60 k-points, spin-polarised): 43 s on 4 vCPUs (Intel Xeon).", "r²SCAN single point, 2 runs (11 atoms, 168 k-points, light settings): 6 s (spin-polarised) and 10 s on 16 vCPUs.", "r²SCAN relaxation, 2 runs (11 atoms): 24 s (196 k-points, 9 steps) and 50 s (486 k-points, 5 steps) on 16 vCPUs (Intel Xeon).", "r²SCAN single point with band energies (11 atoms, 252 k-points, bands at 574 k-points): 32 s on 16 vCPUs (Intel Xeon).", "Together these used 36 vCPU-minutes."]}}